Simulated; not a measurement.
{"formula": "MgZrRh", "space_group": "Pnma", "property": "relaxed structure and formation energy", "method": {"name": "r²SCAN", "program": "dft", "known_error": "On alloys and other crystals with few anions or none in our tests, it missed measured formation enthalpies by 0.05 eV per atom and volumes by 1.5% on average. Its competing phases and elements may have used any of our builds. Put on one zero, their energies agreed within 0.13 meV per atom in nine of ten, but about one magnetic run in fifty ended in another state."}, "notes": ["A learned potential took the relaxation's first steps, and DFT finished it. No distortion of lower symmetry was looked for, except any that an order of spins or orbitals brings, so the crystal may be unstable against one.", "The hull is built from a list of measured and predicted phases of these elements, in the same method. Most of those were relaxed by a learned potential and then loosely by DFT, which in a few left the potential's cell as it was.", "In our tests the cohesive energies of 22 transition metals missed by 0.4 eV per atom on average, and a compound carries its elements' errors in proportion.", "The states at the Fermi level are averaged over about 0.1 eV.", "The formation energy is relative to hcp Mg, ω-Zr (lower in r²SCAN than its usual form) and fcc Rh."], "values": {"formation_energy_eV_per_atom": -0.549, "energy_above_hull_meV_per_atom": 34, "cohesive_energy_eV_per_atom": 4.83, "band_gap_eV": 0.0, "states_at_fermi_level_per_eV_per_atom": 0.66, "unenhanced_sommerfeld_coefficient_mJ_per_K2_per_mol_of_atoms": 1.55, "density_g_per_cm3": 6.54, "volume_Å3_per_atom": 18.49, "magnetic_order": "none", "dimensions_of_bonding": 3, "is_polar": false, "nearest_neighbours_Å": {"Zr–Rh": 2.6, "Mg–Rh": 2.65}, "neighbours": {"Mg": "4 Rh (1 at 2.65, 1 at 2.70 and 2 at 2.73 Å), 2 Mg at 2.95 Å and 6 Zr at 3.14 to 3.25 Å [distorted cuboctahedron]", "Zr": "5 Rh (1 at 2.60, 2 at 2.77 and 2 at 3.14 Å), 6 Mg at 3.14 to 3.25 Å and 4 Zr (2 at 3.45 and 2 at 3.52 Å)", "Rh": "5 Zr (1 at 2.60, 2 at 2.77 and 2 at 3.14 Å) and 4 Mg (1 at 2.65, 1 at 2.70 and 2 at 2.73 Å)"}, "shortest_distances_of_other_pairs_Å": {"Rh–Rh": 3.85}, "lowest_mixture_of_other_formulas": [{"formula": "ZrRh", "space_group": "Pnma", "share_of_atoms": 0.667, "formation_energy_eV_per_atom": -0.871, "structure_is_from": "the Materials Project"}, {"formula": "Mg", "share_of_atoms": 0.333}], "energy_above_that_mixture_meV_per_atom": 32}, "structure": {"cell": {"a": 6.416, "b": 4.322, "c": 8.001}, "sites": [["Mg", "4c", 0.1382, 0.25, 0.0592], ["Zr", "4c", 0.0366, 0.25, 0.6715], ["Rh", "4c", 0.224, 0.25, 0.3829]], "relaxed_in": "r²SCAN", "before_relaxation": {"source": "a calculated one from the Alexandria database", "space_group": "Pnma", "cell": {"a": 6.471, "b": 4.311, "c": 8.068}, "sites": [["Mg", "4c", 0.1393, 0.25, 0.059], ["Zr", "4c", 0.0375, 0.25, 0.6724], ["Rh", "4c", 0.2262, 0.25, 0.3809]]}}, "notes_on_the_results": {"notes": ["The crystal lies 34 meV per atom above another structure of this formula, one built by analogy with a form of MgRhGe, in space group Pnma too but with its atoms arranged differently. That structure has a formation energy of −0.582 eV per atom and 18.2 Å³ per atom, and is listed with 12 atoms in its primitive cell. On its own mesh of k-points, that structure's gap is zero in r²SCAN.", "No lower state came from starting with parallel or opposed spins."]}, "run_times": {"relaxation_and_ground_state": ["The learned potential PET-MAD, first guess at the structure, which DFT may not use (12 atoms): 16 s on 4 vCPUs (AMD EPYC).", "r²SCAN single point, 8 runs (12 atoms): from 15 s (144 k-points, light settings) to 44 s (144 k-points, spin-polarised, light settings) on 4 vCPUs (Intel Xeon), summing to 3.8 min.", "r²SCAN single point, 4 runs: from 6 s (12 atoms, 144 k-points, spin-polarised, light settings) to 46 s (24 atoms, 80 k-points, spin-polarised, light settings) on 16 vCPUs, summing to 89 s.", "r²SCAN relaxation (12 atoms, 200 k-points, 7 steps): 16 s on 16 vCPUs (Intel Xeon).", "r²SCAN single point with band energies (12 atoms, 200 k-points, bands at 198 k-points): 18 s on 16 vCPUs (Intel Xeon).", "Together these used 49 vCPU-minutes."]}}